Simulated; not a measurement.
{"formula": "PdAuS2", "space_group": "R-3m", "property": "magnetic moments under pressure", "method": {"name": "r²SCAN, from cells of slightly less and more volume with the shape and atoms relaxed, at 0 K", "program": "dft", "known_error": "In our tests of r²SCAN on three strongly magnetic metals, the net moment's fall with pressure was within 12% of the measured one in two of them, but three times too small in YFe₂, and in 29 crystals whose d ln m/d ln V was 1 or more, another meta-GGA found no magnetic order in half, and typically differed by a factor of two in the rest."}, "notes": ["The values leave out spin–orbit coupling."], "caution": "Some of these results are doubtful; see the notes after them.", "values": {"log_moment_slope_with_log_volume": null, "hydrostatic_bulk_modulus_GPa": 72.5}, "structure": {"cell": {"a": 3.63, "c": 21.135}, "sites": [["Pd", "3a", 0, 0, 0], ["Au", "3b", 0, 0, 0.5], ["S", "6c", 0, 0, 0.392]], "relaxed_in": "r²SCAN", "starting_structure": "a calculated one from the Alexandria database"}, "ground_state": {"method": "r²SCAN", "program": "dft", "energy_above_hull_meV_per_atom": 93, "magnetic_order": "antiferromagnetic", "kind_of_order_is_decided_in_this_method": false}, "notes_on_the_results": {"notes": ["With 2% less and more volume (steps of 0.02 in ln V), and the shape and atoms relaxed, in the same magnetic order, the pressure changes by +1.48 and −1.42 GPa, which is a bulk modulus of 72.5 GPa. Each 1% of volume changes a by 0.53% and c by −0.06%.", "The integral of the spin density's size, which is 0.11 μB per atom, changes by −19.79% when squeezed and by +9.67% when stretched. Those make no single slope, as where the spin state changes. The squeezed side alone gives a d ln m/d ln V of 9.90 and the stretched side 4.84, and neither counts as a result.", "The remaining notes are on the crystal's structure and ground state.", "The magnetic order is undecided, since the lowest states are too close to rank with confidence. Only some starts reach its moments, and DFT often gives such a metal moments that the real one lacks, so this one's may not be real."]}, "run_times": {"this_property": ["r²SCAN relaxation in a fixed cell, 5 runs (8 atoms, 675 k-points, spin-polarised): from 8 s (2 steps) to 27 s (3 steps) on 16 vCPUs, summing to 87 s."]}}